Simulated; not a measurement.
{"formula": "CuAlS2", "space_group": "I-42d", "property": "point defect", "of": {"defect": "interstitial Cu"}, "method": {"name": "r²SCAN supercell at one k-point, searched from several starting structures in PBEsol, corrected for its size, and set against HSE06's band edges", "program": "VASP 6.6.1, with our DFT code for the band edges and the permittivity, and pydefect 0.10.1 for the correction", "known_error": "This sort of defect wasn't checked systematically, but donors' levels deeper than 0.1 eV were 0.4 eV from measured ones on average, and anion vacancies' 0.6 eV; formation energies were 0.5 eV off for Schottky and Frenkel pairs, nearly all in halides, and a like calculation of neutral oxygen vacancies was 0.8 eV off."}, "notes": ["Charges from +3 to −1 were calculated, in a supercell of 48 atoms whose images lie 9.9 Å apart. There, at one mean-value k-point, away from Γ, VASP relaxed nine defect structures with PBEsol, and then, with r²SCAN, the best at each charge that the defect held. A relaxation stops, often at its first step in the second functional, once it is predicted to gain under 4 meV more in the first or 8 meV in the second, and that gain is counted. One that runs out of steps may have up to 50 meV left. The size correction (after Kumagai and Oba) uses a static permittivity of 7.8 to 8.1 by axis.", "Where Cu has a partly filled d or f shell, its levels are less sure, since r²SCAN misplaces such a shell.", "Each charge's spin was chosen in PBEsol, at a k-point that splits degenerate levels, so a higher one may be the true one. Only its likeliest places were calculated, so a lower one may have been missed. Only the nearest neighbours are listed, so longer bonds may be left out. HSE06 often makes so wide a gap too narrow, by a few tenths of an eV or, in the widest, by over 2 eV, so levels may lie further from one edge or both than is given, and one just inside the true gap may be missed. The edges' error also passes into the formation energies of charged states, and of those with a shallow or localised carrier.", "The remaining notes are on the crystal's structure and ground state.", "r²SCAN puts Cu's and Ag's filled d levels too high, so such a compound's gap is typically 0.6 to 1.1 eV too narrow, and can close."], "caution": "Some of these results are doubtful; see the notes after them.", "structure": {"cell": {"a": 5.294, "c": 10.478}, "sites": [["Cu", "4a", 0, 0, 0], ["Al", "4b", 0, 0, 0.5], ["S", "8d", 0.2568, 0.25, 0.125]], "relaxed_in": "r²SCAN", "starting_structure": "a measured one from the Crystallography Open Database"}, "values": {"host_band_gap_eV": 3.16, "stable_charges": [1, -1], "further_charges_may_be_stable": true, "transition_levels": [{"charges": "+1/-1", "above_valence_band_eV": 2.46, "below_conduction_band_eV": 0.69}], "formation_energy_with_fermi_level_at_valence_band_top_eV": {"+1": 0.44, "0": 2.95, "-1": 5.37}, "formation_energy_with_fermi_level_in_mid_gap_eV": 2.02, "growth_for_these_energies": {"favours_the_defect": "most", "chemical_potentials_from_elements_at_0_K_eV": {"Cu": 0.0}, "in_equilibrium_with": ["elemental Cu"]}, "opposite_growth": {"chemical_potentials_from_elements_at_0_K_eV": {"Cu": -0.73}, "in_equilibrium_with": ["elemental S", "solid CuAl₅S₈ from the Materials Project"], "adds_to_formation_energy_eV": 0.73}, "capture_of_a_carrier": {"charge_before": -1, "captures": "hole", "zero_phonon_line_eV": 2.42, "relaxation_energy_eV": 0.51, "mean_phonon_energy_meV": 34, "huang_rhys_factor": 14.9, "classical_barrier_to_nonradiative_capture_eV": 1.78, "emission_peak_if_radiative_eV": 1.91, "emission_width_at_300_K_eV": 0.41}}, "ground_state": {"method": "r²SCAN", "program": "our DFT code", "energy_above_hull_meV_per_atom": 0, "magnetic_order": "none"}, "notes_on_the_results": {"notes": ["Aligned by the mean electrostatic potential, HSE06's valence-band top lies 0.82 eV below r²SCAN's, and its conduction-band bottom 0.04 eV above r²SCAN's, whose gap is 2.29 eV with the supercell's settings. Unless it is said below, a deep level stays put while those edges move, so its depth changes by that edge's shift.", "The level (+1/−1) takes more than one electron at once, but there the charge 0 lies 0.05 eV higher, so near that a negative U isn't shown.", "At a charge of +1, it has 4 S at 2.34 to 2.37 Å, 3 Cu at 2.56 to 2.60 Å and 3 Al at 2.76 Å. At a charge of −1, it has 1 S at 2.19 Å, 2 Al at 2.39 Å and 2 Cu at 2.42 Å.", "At a charge of −1 the defect can capture a hole from the valence-band top, which frees 2.42 eV. The atoms then move, by 3.1 amu^½ Å in mass-weighted distance, and give 0.51 eV to phonons, so the emission peaks at 1.91 eV. Of that relaxation, 0.08 eV is the correction for the cell's size, mostly for the ions' polarisation beyond it. The motion and its forces are only those within the cell. By the forces that set off that motion, the phonons' mean energy is 34 meV, and so the Huang–Rhys factor is 15. That makes the band 0.31 eV wide at half its height in the cold, and 0.41 eV at 300 K. The two states' parabolas cross 1.8 eV up, which is the classical barrier to capture without light. Any error in HSE06's gap passes into these energies. This capture is at the level (0/−1), 2.42 eV above the valence-band top and 0.74 eV below the conduction-band bottom. That isn't among the levels above, since the state at a charge of 0 misses being stable by 0.05 eV where it comes nearest. In that state, with one unpaired electron, it has 2 S at 2.22 to 2.67 Å, 2 Cu at 2.39 Å and 2 Al at 2.52 to 2.55 Å. Stiff modes rule the phonons' mean energy, so the Huang–Rhys factor is a lower bound. In our tests in GaN, this method's emission peaks were 0.15 to 0.9 eV too low.", "These further numbers aren't settled. At a charge of 0 the search for a trapped electron found one that is bound by 0.66 eV, but only 23% of it lies on its leading atom. The distortion that traps the electron costs 0.95 eV, so that its light would peak at 1.55 eV."]}, "run_times": {"this_property": ["Our DFT code, r²SCAN single point (8 atoms, 75 k-points): 2 s on 4 vCPUs (AMD EPYC).", "Our DFT code, HSE06 single point with band energies (8 atoms, 75 k-points, bands at 2 k-points): 17 s on 16 vCPUs (AMD EPYC).", "Our DFT code, r²SCAN single point with band energies (8 atoms, 147 k-points, bands at 4 k-points): 3 s on 4 vCPUs (AMD EPYC).", "Our DFT code, r²SCAN DFPT Γ-point phonons, permittivity and Born charges with their ground state (8 atoms, 5×5×5 k-mesh, 6×6×6 k-mesh for the field's response in a reduced basis): 66 s on 16 vCPUs (AMD EPYC).", "pydefect, finite-size charge corrections, 18 runs: 2 to 3 s each on 4 vCPUs (Intel Xeon), summing to 37 s.", "Its runs, timed or not, include those on the perfect crystal, and any on an element, but not those behind its hull of competing phases."]}}